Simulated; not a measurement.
{"material": "amorphous SiO₂/largely crystalline HfO₂ with an oxide layer of 75% Al and 25% Ge", "family": "dipole layers between amorphous silica and largely crystalline hafnia", "design": {"dopant": "Ge", "codopant": "Al", "share": 75}, "added_cations_1e14_per_cm2": {"Al": 5.44, "Ge": 1.81}, "method": "Learned potentials made this structure. NEP89 quenched the two films, and PET-MAD relaxed them, and then, with every mass set to 25 u, melted the middle of the stack at 5000 K, held it at 3200 K for 4.5 ps, cooled it to 1400 K in 9 ps and then to 100 K, and relaxed it. r²SCAN at 500 eV (PAW, Γ point, dipole correction) then relaxed it for up to 12 steps, towards 0.12 eV/Å. Atoms tagged 0 stayed where the potentials put them, and those tagged 2 moved as one body. The undoped stacks' and crystalline oxides' values were calculated beforehand in the DFT code, with the same PAW files. A threshold shift is the vacuum step of a blank, which is the same stack with a layer of HfO₂, less this stack's.", "check_against_measurements": "This method missed its check: for six elements, differences between mean shifts were 0.32 V off, where 0.25 was allowed and predicting no change gives 0.44. That supports a large change's direction, and not its size. The other quantities are unchecked. Measured with Al alone, in other stacks: +40 mV for each 10¹⁴/cm² (Suarez-Segovia et al., IEEE Electron Device Letters), and +0.12 V for 0.56 nm of its oxide (Zheng et al., IEEE Transactions on Electron Devices, 2022). No measured shift was compared for Ge.", "limits": "There is no silicon channel, gate metal or fixed charge, and the layer was put at the interface by hand. The potentials have no explicit long-range electrostatics. PET-MAD's energies favour large dipoles more than r²SCAN's do, so it probably exaggerates differences between layers. The slab's free faces can set its gap. The melt's height is fixed by an assumed volume for each oxide, which the added thickness mostly repeats.", "note": "This is one small glass. Its step scatters from glass to glass by 0.6 to 1.2 V, depending on the layer, so only the mean of many is a prediction. A state's shares are as the DFT code divides it among the atoms, and another division would give other shares.", "zero_of_the_shifts": "The blank only adds HfO₂ to HfO₂, which should shift nothing, yet its vacuum step lies 0.26 ± 0.05 V from that of the stack with no layer, for an unknown cause. So the zero of these shifts is unsure by about that much, and those from the blank were mostly more negative than the measured ones.", "threshold_shift_of_all_cells_V": {"mean": 0.224, "standard_error": 0.083, "cells": 125, "mean_from_the_stack_with_no_layer": 0.476}, "r2SCAN": {"vacuum_step_hafnia_less_silica_eV": -1.732, "slab_gap_eV": 3.514, "highest_filled_state_shares": {"O": 0.96, "Si": 0.02, "Hf": 0.0, "Ge": 0.0, "Al": 0.02}, "lowest_empty_state_shares": {"O": 0.49, "Si": 0.03, "Hf": 0.28, "Ge": 0.19, "Al": 0.01}, "threshold_shift_V": 0.466, "largest_force_left_eV_per_angstrom": 0.063, "dopants": {"Al": {"effective_coordination_number": 4.29, "oxygen_bond_angstrom": 1.81, "share_of_its_oxygens_on_Si": 0.5, "share_of_its_oxygens_on_Hf": 0.5}, "Ge": {"effective_coordination_number": 4.23, "oxygen_bond_angstrom": 1.796, "share_of_its_oxygens_on_Si": 0.62, "share_of_its_oxygens_on_Hf": 0.38}}, "Si_O_Si_bridges": 41, "oxygens_on_one_Si": 14, "O_O_bonds": 0}, "structure_from_the_learned_potentials": {"cell_angstrom": [10.5, 10.5, 29.0], "elements": "O O Si O O O O O O Si Si O Si Si Si O O O Si O O O Si O O O Si Si O O Si O O O Si O Si O O Si O O O O O Si O Si O Si Si O O Si Si Si O O O O O Si O O O O Si Si O O O O Hf O O Hf Hf O O Hf O O O Hf O O O O O O O O O Hf O O O Hf Hf O O Hf O Hf O O Hf O Hf O Hf O O O Hf O Hf Hf O O O O O Hf Hf O Hf Hf Hf Hf O O O O O O Hf O O O O Hf O O O O Ge O Al O Al Ge O O Al O Al O O Al O O O O Al", "tags": "011110111000001011111011111000010110111000100010011000110110111011010101211221211111222112112222112221111222212121111222221121121111112211222222111111111111111111111", "positions_angstrom": [[4.499, 5.243, 8.281], [1.633, 2.057, 10.03], [8.085, 6.68, 10.069], [6.886, 7.764, 13.208], [3.327, 8.06, 12.434], [5.368, 9.921, 8.111], [1.967, 3.583, 13.346], [0.432, 1.335, 12.302], [9.825, 0.262, 10.158], [0.792, 3.009, 8.932], [7.914, 2.068, 6.658], [8.447, 5.785, 8.791], [2.76, 0.124, 5.917], [0.438, 2.083, 6.147], [9.133, 9.378, 10.692], [2.792, 8.955, 5.504], [9.57, 7.89, 13.606], [10.431, 8.598, 11.314], [10.208, 7.256, 12.2], [8.404, 8.264, 9.707], [8.735, 1.881, 13.445], [0.823, 3.657, 5.762], [4.073, 8.154, 10.983], [5.87, 4.786, 16.138], [7.979, 9.735, 11.766], [5.133, 3.996, 10.471], [1.148, 3.923, 14.69], [3.788, 9.513, 8.305], [1.086, 4.467, 8.213], [6.609, 2.054, 5.652], [2.963, 7.455, 6.335], [4.043, 6.599, 10.444], [4.731, 3.863, 6.027], [5.816, 1.335, 10.077], [5.08, 5.504, 9.835], [4.02, 1.155, 5.499], [7.249, 2.531, 13.649], [1.155, 6.642, 12.636], [5.579, 8.708, 11.166], [8.201, 5.135, 7.334], [9.337, 1.757, 5.904], [6.716, 5.608, 6.765], [9.089, 6.37, 11.372], [8.079, 3.522, 7.362], [2.84, 0.066, 7.536], [6.01, 0.874, 8.527], [6.522, 6.225, 10.193], [5.057, 2.26, 6.185], [9.622, 5.495, 6.564], [0.177, 1.558, 10.691], [5.386, 2.52, 11.142], [3.342, 8.028, 7.812], [1.396, 0.926, 5.457], [5.08, 5.308, 6.752], [2.404, 7.311, 13.544], [7.366, 4.809, 15.425], [7.493, 1.018, 7.848], [1.954, 0.243, 16.721], [2.262, 4.058, 15.911], [1.676, 6.366, 6.352], [4.048, 2.139, 12.007], [6.559, 9.11, 12.384], [9.969, 2.892, 9.953], [4.261, 6.503, 5.954], [3.469, 9.254, 9.91], [0.2, 5.185, 14.788], [0.707, 5.04, 6.701], [10.196, 1.379, 13.73], [0.707, 1.94, 7.729], [4.509, 3.934, 14.25], [5.08, 1.998, 7.798], [5.943, 10.211, 13.349], [9.072, 4.771, 22.004], [5.614, 10.342, 19.89], [9.149, 2.374, 19.661], [3.82, 2.184, 23.109], [7.32, 2.185, 23.111], [3.88, 2.516, 17.615], [5.569, 6.133, 23.484], [2.224, 9.11, 18.241], [1.925, 10.309, 19.843], [8.977, 7.64, 19.455], [7.134, 7.867, 17.755], [8.896, 9.015, 17.788], [0.316, 8.907, 21.728], [9.073, 3.328, 23.534], [3.82, 8.906, 21.725], [3.828, 5.15, 17.476], [8.691, 4.276, 16.249], [3.824, 6.185, 21.526], [7.34, 2.657, 17.925], [3.864, 10.481, 18.13], [7.314, 8.905, 21.726], [9.064, 10.019, 22.011], [7.318, 6.186, 21.526], [9.065, 0.885, 23.484], [2.087, 5.036, 19.593], [0.278, 6.638, 19.406], [5.568, 10.023, 22.014], [7.324, 3.656, 21.718], [2.069, 3.326, 23.527], [0.197, 1.128, 19.386], [5.568, 2.401, 19.649], [5.691, 3.843, 18.147], [9.259, 5.084, 19.906], [0.32, 6.187, 21.524], [5.572, 4.773, 22.003], [5.568, 0.888, 23.49], [0.317, 7.43, 23.114], [9.099, 10.307, 19.865], [3.818, 7.431, 23.114], [5.476, 7.655, 19.66], [9.064, 8.574, 23.538], [9.99, 0.309, 17.546], [9.026, 3.884, 18.26], [2.153, 7.564, 19.705], [7.231, 6.646, 19.454], [0.318, 2.183, 23.108], [2.068, 6.131, 23.48], [3.822, 3.655, 21.716], [2.068, 0.884, 23.481], [0.316, 0.936, 21.525], [0.002, 5.505, 17.666], [7.36, 1.2, 19.425], [7.314, 7.43, 23.115], [0.409, 2.649, 17.604], [2.159, 3.722, 18.043], [2.068, 10.018, 22.009], [5.58, 9.195, 18.104], [3.818, 6.494, 19.304], [6.612, 1.76, 14.893], [5.346, 5.044, 19.776], [2.069, 2.328, 19.526], [3.816, 7.94, 17.775], [3.826, 0.936, 21.527], [2.068, 8.574, 23.537], [3.869, 1.346, 19.534], [5.145, 10.219, 16.185], [7.315, 0.936, 21.528], [0.32, 3.656, 21.714], [5.565, 8.577, 23.543], [2.072, 4.77, 22.003], [9.068, 6.133, 23.482], [5.571, 3.33, 23.529], [0.396, 8.372, 18.189], [6.613, 2.548, 12.176], [3.944, 4.998, 15.544], [7.338, 5.114, 18.242], [0.475, 1.138, 16.344], [3.272, 6.318, 14.56], [7.965, 7.895, 14.536], [3.505, 2.662, 13.573], [0.364, 2.406, 14.921], [7.392, 4.111, 13.998], [9.722, 5.952, 16.042], [7.29, 10.371, 17.964], [6.422, 0.007, 14.996], [9.764, 7.843, 16.098], [7.972, 6.32, 15.327], [3.687, 0.78, 16.377], [1.722, 8.38, 14.539], [10.408, 0.085, 14.736], [3.316, 1.47, 14.798], [7.769, 9.396, 15.427], [0.086, 8.772, 14.804]]}, "structure_after_r2SCAN": {"cell_angstrom": [10.5, 10.5, 29.0], "elements": "O O Si O O O O O O Si Si O Si Si Si O O O Si O O O Si O O O Si Si O O Si O O O Si O Si O O Si O O O O O Si O Si O Si Si O O Si Si Si O O O O O Si O O O O Si Si O O O O Hf O O Hf Hf O O Hf O O O Hf O O O O O O O O O Hf O O O Hf Hf O O Hf O Hf O O Hf O Hf O Hf O O O Hf O Hf Hf O O O O O Hf Hf O Hf Hf Hf Hf O O O O O O Hf O O O O Hf O O O O Ge O Al O Al Ge O O Al O Al O O Al O O O O Al", "tags": "011110111000001011111011111000010110111000100010011000110110111011010101211221211111222112112222112221111222212121111222221121121111112211222222111111111111111111111", "positions_angstrom": [[4.499, 5.243, 8.281], [1.597, 2.038, 10.021], [8.03, 6.709, 10.024], [6.841, 7.954, 13.147], [3.294, 8.212, 12.383], [5.368, 9.921, 8.111], [1.761, 3.712, 13.118], [0.299, 1.322, 12.204], [9.761, 0.296, 9.995], [0.792, 3.009, 8.932], [7.914, 2.068, 6.658], [8.447, 5.785, 8.791], [2.76, 0.124, 5.917], [0.438, 2.083, 6.147], [9.06, 9.432, 10.553], [2.792, 8.955, 5.504], [9.5, 8.065, 13.44], [10.375, 8.662, 11.147], [10.152, 7.364, 12.086], [8.301, 8.293, 9.631], [8.588, 2.024, 13.288], [0.823, 3.657, 5.762], [4.046, 8.225, 10.942], [5.648, 4.948, 15.915], [7.936, 9.858, 11.633], [5.034, 4.036, 10.446], [0.949, 4.067, 14.463], [3.788, 9.513, 8.305], [1.086, 4.467, 8.213], [6.609, 2.054, 5.652], [2.963, 7.455, 6.335], [4.014, 6.66, 10.438], [4.731, 3.863, 6.027], [5.757, 1.337, 10.061], [5.032, 5.542, 9.826], [4.02, 1.155, 5.499], [7.104, 2.653, 13.547], [1.106, 6.784, 12.536], [5.552, 8.787, 11.077], [8.201, 5.135, 7.334], [9.337, 1.757, 5.904], [6.716, 5.608, 6.765], [9.036, 6.434, 11.326], [8.079, 3.522, 7.362], [2.84, 0.066, 7.536], [6.01, 0.874, 8.527], [6.481, 6.238, 10.169], [5.057, 2.26, 6.185], [9.622, 5.495, 6.564], [0.107, 1.553, 10.6], [5.247, 2.541, 11.059], [3.342, 8.028, 7.812], [1.396, 0.926, 5.457], [5.08, 5.308, 6.752], [2.331, 7.469, 13.447], [7.155, 4.962, 15.227], [7.493, 1.018, 7.848], [1.691, 0.455, 16.552], [2.048, 4.224, 15.689], [1.676, 6.366, 6.352], [3.869, 2.166, 11.851], [6.52, 9.262, 12.278], [9.939, 2.918, 9.908], [4.261, 6.503, 5.954], [3.413, 9.308, 9.889], [-0.022, 5.314, 14.557], [0.707, 5.04, 6.701], [10.025, 1.484, 13.588], [0.707, 1.94, 7.729], [4.295, 4.009, 14.061], [5.08, 1.998, 7.798], [5.894, 10.385, 13.214], [8.783, 5.065, 21.781], [5.333, 10.603, 19.674], [8.89, 2.637, 19.467], [3.532, 2.479, 22.887], [7.032, 2.48, 22.889], [3.617, 2.695, 17.384], [5.281, 6.428, 23.262], [1.952, 9.33, 18.04], [1.643, 10.57, 19.62], [8.7, 7.905, 19.178], [6.834, 8.067, 17.512], [8.599, 9.247, 17.47], [0.028, 9.202, 21.505], [8.784, 3.623, 23.311], [3.531, 9.201, 21.502], [3.61, 5.315, 17.277], [8.47, 4.402, 16.052], [3.535, 6.48, 21.303], [7.076, 2.881, 17.742], [3.603, 10.674, 17.924], [7.026, 9.2, 21.504], [8.776, 10.314, 21.788], [7.029, 6.481, 21.303], [8.777, 1.18, 23.261], [1.816, 5.3, 19.368], [-0.005, 6.905, 19.17], [5.279, 10.318, 21.791], [7.036, 3.951, 21.495], [1.78, 3.621, 23.304], [-0.078, 1.376, 19.176], [5.281, 2.653, 19.449], [5.426, 4.07, 17.97], [8.957, 5.38, 19.68], [0.032, 6.482, 21.302], [5.284, 5.068, 21.78], [5.28, 1.183, 23.268], [0.028, 7.724, 22.891], [8.814, 10.591, 19.67], [3.53, 7.726, 22.891], [5.204, 7.9, 19.452], [8.776, 8.869, 23.316], [9.686, 0.557, 17.347], [8.752, 4.11, 18.072], [1.866, 7.823, 19.501], [6.967, 6.879, 19.215], [0.03, 2.478, 22.885], [1.779, 6.426, 23.258], [3.534, 3.95, 21.493], [1.78, 1.179, 23.258], [0.028, 1.231, 21.302], [-0.233, 5.702, 17.451], [7.097, 1.43, 19.21], [7.026, 7.725, 22.892], [0.159, 2.864, 17.4], [1.892, 3.956, 17.832], [1.779, 10.313, 21.786], [5.306, 9.401, 17.909], [3.538, 6.735, 19.092], [6.513, 1.913, 14.833], [5.092, 5.312, 19.573], [1.814, 2.592, 19.316], [3.529, 8.138, 17.564], [3.537, 1.231, 21.304], [1.779, 8.868, 23.314], [3.599, 1.575, 19.298], [4.898, 10.391, 15.979], [7.027, 1.231, 21.305], [0.032, 3.951, 21.491], [5.277, 8.872, 23.32], [1.783, 5.065, 21.78], [8.78, 6.428, 23.26], [5.282, 3.625, 23.306], [0.127, 8.603, 17.899], [6.434, 2.594, 12.115], [3.779, 5.098, 15.35], [7.069, 5.338, 18.006], [0.226, 1.354, 16.184], [3.194, 6.473, 14.433], [7.923, 8.072, 14.469], [3.28, 2.76, 13.366], [0.18, 2.557, 14.736], [7.205, 4.252, 13.81], [9.51, 6.064, 15.822], [7.004, 10.584, 17.764], [6.256, 0.172, 14.887], [9.515, 7.989, 15.841], [7.783, 6.457, 15.159], [3.437, 0.962, 16.177], [1.631, 8.532, 14.446], [10.215, 0.216, 14.618], [3.041, 1.576, 14.584], [7.619, 9.579, 15.372], [-0.004, 8.928, 14.651]]}, "run_times": ["melt and quench of 2 cells with the learned potential PET-MAD, 64 runs (165 atoms): 2,256 to 6,742 s each on 4 vCPUs (AMD EPYC, Intel Xeon).", "r²SCAN relaxation, 128 runs (165 atoms): 96 to 715 s each on 16 vCPUs (AMD EPYC, Intel Xeon).", "HSE06 single point, 4 runs (165 atoms): 383 to 537 s each on 16 vCPUs (AMD EPYC)."]}